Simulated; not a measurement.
{"film": "amorphous In–Ga oxide (In:Ga = 2:1)", "defect": "one added Cl", "series": "Added Cl atoms in amorphous In–Ga oxide (In:Ga = 2:1), from site to site", "method": "Plane-wave PAW DFT in our DFT code, at the one k-point (¼, ¼, ¼) and at the film's own fixed lattice. r²SCAN found the structures, with the middle of a smooth cutoff at 330 eV in the searches and then at 540 eV. HSE06, DD-PBE0 and HISS are single points at those structures, at 510 eV. DD-PBE0 has 1/ε∞ = 0.259 of exact exchange, by the film's calculated ε∞, and HISS is a double range-separated hybrid. An even number of electrons was relaxed without spin, and then tested for a lower magnetic state in r²SCAN, but not in the hybrids. \"HSE06, relaxed\" is no single point, but has each structure converged again in HSE06. At each charge DFT relaxed starting structures about the site. Where a first round of those gave a form of the wanted sort, with an even number of electrons, a learned potential proposed more. The lowest form of that sort was taken, which needn't be the lowest in the cell. Where hops were searched, it then settled, step by step, into any lower minimum that it reaches with its charge kept, either over less than 0.2 eV or, if that minimum is no hop away, by a way no higher than its lowest hop. The film wasn't annealed about it. Only the ion Cl⁻ was searched, between the film's atoms or in the place of an O that it pushes out. The first starts lay within about 3.5 Å of the chosen O, and were followed wherever they relaxed to. A formation energy has the Fermi level at the same method's conduction edge, counts Cl from ½Cl₂ at rest, and has Kumagai and Oba's correction for a charge's images. The edges are from a 2×2×2 mesh through Γ. Electrons that spread over more than a quarter of the atoms are the band's, and give no value. Atoms' charges and spins, lengths and harmonic wavenumbers are r²SCAN's, the last with all but the defect's own atoms held. A free energy adds the ideal gases, those atoms' modes and an O₂'s spin states, less the chosen O's three modes for each O of the film that those atoms include or replace, and no other change in the film's vibrations or edges. To see whether the glass itself had relaxed, each of r²SCAN's forms was undone and relaxed, which can miss a gain. A form one hop away wasn't, and may include one. It's the end of a hop that was recorded, and others may end lower. In, Ga and Zn count as bonded to O, F or N within 2.65, 2.35 and 2.5 Å, and to Cl within 0.35 more. Two anions are bonded within 2.1 Å, or 2.3 with Cl. A metal's count of O leaves out an added O₂. Its bond to O is broken or made if it passes that length by 0.15 Å on both sides. Coordinates are in Å from the middle of the defect's anions, or from the O that has most of a lone hole, as are a form's distances to the chosen site and to other forms. The film's change leaves out any atom that is added or taken out, with its bonds.", "film's_making": "The film is modelled by 8 cubic, periodic and stoichiometric cells of 180 atoms, with no surface and no hydrogen of their own. A learned potential cooled each from a melt, at 10 K/ps from 1,900 to 700 K, at no pressure. r²SCAN relaxed the cells to zero pressure, though a cube keeps a shear stress of about 1 GPa, and aged them: it put a vacancy (neutral, and +2) or a proton at each O, or a hydride beside each metal atom, relaxed, undid that and relaxed again, and kept any form that was over 0.04 eV lower with no O–O or metal–metal bond. A wider search can still find lower ones. A sputtered or ALD film isn't made so, and its structure may differ.", "known_errors": "At 30 sites of ten such defects in three compositions, r²SCAN's search was repeated with up to twice the starts and other random shakes. Of their 55 forms, 51 kept their energy within 0.05 eV. The other four differed by 0.3 to 0.5 eV (20 to 35% of r²SCAN's mean gap), two each way, so a search can miss a lower form. In cells four times as large, relaxed again in r²SCAN at the lower cutoff and with no new search, 55 formation energies moved by 0.13 eV, and 39 levels by 0.12 (root mean squares; both about 9% of that gap). Those of charged added O, of two holes and of two trapped electrons moved by up to 0.5. At the same structures, 16 r²SCAN levels differed in VASP by 0.04 eV, and 47 formation energies by 0.08 (root mean squares; 3 and 6% of that gap).", "lab_check": "No energy or level of this defect in an amorphous film was compared with a measurement, so those and their trends with composition are unchecked. In crystals, the enthalpies of making ZnCl₂, GaCl₃ and InCl₃ from their metals' oxides and Cl₂, with O₂ given off, were compared with measured ones, at 298 K and with r²SCAN's harmonic modes. HSE06's were 0.06 eV off for each Cl (a root mean square; 25% of these small enthalpies), within our bar of 0.2 eV, r²SCAN's 28%, DD-PBE0's 24% and HISS's 9%. HSE06's changes between metals were off by 12% of the measured changes, within our bar of 50%. None has dispersion, which would lower these open crystals, so errors may cancel there. HSE06's gap of amorphous InGaZnO₄ is 21% under measured ones, and DD-PBE0's and HISS's are 8 to 9% over.", "cell": {"atoms": "In48 Ga24 O108", "side_Å": 13.21, "film's_density_g/cm³": 6.44}, "site": "cell 7, site 164, an O that was chosen at random, apart from its cell's others", "cell's_gap_eV": {"r²SCAN": 1.38, "HSE06": 2.38, "DD-PBE0": 3.15, "HISS": 3.3, "HSE06, relaxed": 2.45}, "calculated_static_permittivity_in_the_correction": 14.8, "charges": [{"charge": "−1", "starting_structures": "45", "it_is": "a chloride ion", "its_anions": [{"atom": "Cl", "its_metals_(and_how_many_O_each_has)": "Ga at 2.28 Å (4 O), In at 2.78 Å (6 O), In at 2.86 Å (4 O)", "Bader_charge_e": -0.67}], "from_the_chosen_site_Å": 6.58, "film's_change": {"furthest_move": "O by 0.82 Å", "move_over_0.5_Å": "2 O and 1 Ga", "bonds_broken": "2 Ga–O"}, "atoms_within_3.5_Å_xyz": "Cl 0.00 0.00 0.00; Ga 2.08 0.17 -0.92; In -1.57 1.42 1.80; In -2.15 -1.88 0.26; O 2.11 -0.98 1.67; O -2.80 0.06 0.62; O 1.26 1.24 -2.32; O -1.25 -2.27 -1.53; O -0.72 2.89 0.53; In -0.14 2.68 -1.55; O 2.65 1.67 0.07; O -1.18 -2.10 2.05; O 1.51 -1.37 -2.43; O 0.76 1.17 2.88; Ga 2.21 1.85 1.81; Ga 0.47 -2.87 -1.81; Ga 0.54 -0.10 -3.39; O 0.72 -3.36 -0.04; In 0.81 -2.71 1.98", "its_own_atoms'_wavenumbers_cm⁻¹": [296, 196, 167], "formation_energy_eV": {"r²SCAN": -0.34, "HSE06": -0.2, "DD-PBE0": -0.57, "HISS": -0.76, "HSE06, relaxed": -0.24}, "of_which_the_images'_correction_in_r²SCAN_eV": 0.09, "to_add_for_a_free_energy_eV": {"against": "1 bar of Cl₂", "100 °C": 0.35}}], "notes": ["At charge −1, this is the form into which it settled while its hops were searched, 0.17 eV under the first search's lowest in r²SCAN."], "note_on_the_runs": "A run of rough relaxations has up to four, with the time of all and the steps of the longest.", "run_times": ["rough r²SCAN relaxations of a search, in our DFT code, 15 runs (180 to 181 atoms): 105 to 2,003 s each on 4 vCPUs (AMD EPYC, Intel Xeon).", "relaxations with a learned potential, and not DFT (181 atoms): 9 s on one shared H100.", "r²SCAN relaxation and single point, in our DFT code, 3 runs (180 to 181 atoms): 281 to 866 s each on 8 vCPUs (AMD EPYC, Intel Xeon).", "single points in HSE06, DD-PBE0, HISS, with the search for lower states, in our DFT code, 2 runs (181 atoms): 40 to 42 s each on one H100.", "HSE06 relaxation and single point, in our DFT code, 2 runs (181 atoms): 28 to 34 s each on one H100.", "r²SCAN force constants by finite differences, in our DFT code, 3 runs (180 to 181 atoms): 201 to 475 s each on 8 vCPUs (AMD EPYC, Intel Xeon).", "the molecule Cl₂ in each method, with its modes, in our DFT code (2 atoms): 129 s on 8 vCPUs (AMD EPYC).", "rough r²SCAN relaxations of a search, in our DFT code (180 atoms): 7 s on one H200.", "r²SCAN relaxation and single point, in our DFT code (180 atoms): 15 s on one H200.", "single points in HSE06, DD-PBE0, HISS, with the search for lower states, in our DFT code (180 atoms): 40 s on one H200.", "HSE06 relaxation and single point, in our DFT code (180 atoms): 25 s on one H200.", "single points in r²SCAN, HSE06, DD-PBE0, HISS, with the search for lower states, in our DFT code (180 atoms): 129 s on one H200.", "single points in HSE06, with the search for lower states, in our DFT code (180 atoms): 40 s on one H200."]}